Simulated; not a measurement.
{"formula": "CdZnSeS", "space_group": "P3m1", "property": "Pockels effect", "method": {"name": "r²SCAN perturbation theory for χ⁽²⁾, the Raman tensors, the Born charges and the vibrations at Γ, in a clamped cell at 0 K and at low optical frequency", "program": "The DFT code, with our own scripts for combining those by Veithen, Gonze and Ghosez's formula", "known_error": "In our tests on ten bulk crystals with gaps over 1.5 eV in r²SCAN, a main entry was typically 16% from the measured one and 0.6 to 1.3 times it, but three or four times off against films of AlN and GaN, and other entries were rougher."}, "notes": ["r is in Voigt's notation, with x along a and z along c. Symmetry gives the entries that aren't listed, and all change sign in the inverted crystal.", "Each largest value is over all polarisations of the light and directions of the field. The field's sense, which isn't given, is the one that makes r positive, and its parts' signs follow that.", "A field E changes the refractive index n by −n³rE/2.", "The remaining notes are on the crystal's structure and ground state.", "The gap in r²SCAN is typically 20 to 30% too narrow, by our tests."], "values": {"largest_r_pm_per_V": 3.05, "largest_n3r_pm_per_V": 44.3, "largest_n3r_over_the_permittivity_along_the_field_pm_per_V": 4.71, "of_the_largest_r": {"light_polarised": "along c", "field": "along c", "electrons_part_pm_per_V": 2.29, "ions_part_pm_per_V": 0.75, "clamped_permittivity_along_the_field": 9.4, "vibrations_that_give_most": [{"frequency_cm-1": 297, "part_pm_per_V": 0.8, "kinetic_energy": "81% on S and 15% on Zn"}, {"frequency_cm-1": 188, "part_pm_per_V": -0.21, "kinetic_energy": "66% on Se and 26% on Zn"}, {"frequency_cm-1": 156, "part_pm_per_V": 0.17, "kinetic_energy": "54% on Cd and 37% on Zn"}]}, "r_pm_per_V": {"r33": 3.05, "r51": -1.48, "r13": -1.39, "r22": 0.39}, "electrons_parts_pm_per_V": {"r33": 2.29, "r51": -1.07, "r13": -1.09, "r22": 0.61}, "ions_parts_pm_per_V": {"r33": 0.75, "r51": -0.41, "r13": -0.3, "r22": -0.21}, "refractive_indices_for_light_polarised": {"across c": 2.414, "along c": 2.441}}, "structure": {"cell": {"a": 4.074, "c": 6.691}, "sites": [["Cd", "1a", 0, 0, 0], ["Zn", "1b", "1/3", "2/3", 0.4852], ["Se", "1a", 0, 0, 0.6043], ["S", "1b", "1/3", "2/3", 0.1374]], "relaxed_in": "r²SCAN", "starting_structure": "a calculated one from the Open Quantum Materials Database"}, "ground_state": {"method": "r²SCAN", "program": "dft", "energy_above_hull_meV_per_atom": 41, "magnetic_order": "none"}, "notes_on_the_results": {"notes": ["The electrons' response keeps r²SCAN's own gap, which is about 1.7 eV on its k-mesh, though a mesh can miss the band edges. The cell is clamped, as above its acoustic resonances, so the part that a piezoelectric strain adds is left out.", "The product n³r is largest for about the same light and field as r.", "The ratio of n³r to the clamped permittivity along the field is largest for about the same light and field as r."]}, "run_times": {"this_property": ["r²SCAN DFPT Raman tensors and χ⁽²⁾ with their ground state (4 atoms, 144 k-points, 600-point k-mesh for the density and further k-points of its own for the field's response): 71 s on 16 vCPUs (AMD EPYC).", "r²SCAN DFPT Γ-point phonons, permittivity and Born charges with their ground state (4 atoms, 196 k-points, further k-points of its own for the field's response): 59 s on 4 vCPUs (AMD EPYC).", "Together these used 23 vCPU-minutes."]}}